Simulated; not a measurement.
{"formula": "CoGe2", "space_group": "Cmce", "property": "lattice thermal conductivity", "of": {"temperature_K": 600}, "method": {"name": "the phonons' Boltzmann equation with three-phonon, four-phonon and isotope scattering but none by electrons, and wave-like tunnelling between branches, on forces from r²SCAN", "program": "The DFT code, phono3py 4.13 and FourPhonon 1.3, with our own scripts for the force constants", "known_error": "In our test on six metals, against the lattice's part in published calculations that have the electrons' scattering, three came within 15% and three were about 2 to 4 times too high, and four carbides and nitrides that we checked for their high values were 4 to 9 times too high."}, "notes": ["The conductivity is a mean over directions, for the perfect lattice as it is at 0 K, whether or not that survives to this temperature.", "The force constants were fitted to the forces in 118 randomly displaced supercells, without the long-range forces of Born charges, which need a gap.", "In r²SCAN the crystal has no gap, or one of under 0.1 eV. Heat that electrons carry, which is most of a good metal's, is left out, and so is their scattering of phonons. In our test, InAs, InSb and black phosphorus, whose calculated gaps are under 0.1 eV, came within 13% of their measured conductivities. Cu, TiC and θ-TaN came within 15% of the lattice's part in published calculations that have that scattering, but W was 4 times as high. Al was about 2 to 3.5 times as high as published even without it. TiN, HfN, TaC and NbC, which were checked for their high values, were 4 to 9 times as high as published lattice parts.", "The strongest bonds set the cubic forces' share, which says little of a loosely held atom.", "The carriers' medians are weighted by the heat that each mode carries, and that of the free path needn't be the product of the other two. These medians follow whichever modes still carry the heat, so more scattering can raise them.", "Branches are counted from the lowest at each wavevector.", "The phonons' mesh has 810 wavevectors, and a listed mode's share of the heat is that of all its equivalent wavevectors together. The modes nearest Γ also stand for the longer waves that the mesh misses, so their shares, and those of the lowest frequencies, depend on the mesh.", "Tunnelling between branches is in the conductivity, and is left out of the shares of the heat and of the medians. Tunnelling isn't calculated again for any figure in grains, with one isotope or without four-phonon scattering.", "The grains' walls are taken to scatter every phonon.", "The heat capacity and the diffusivity too are the vibrations' alone.", "The supercells' electrons are smeared by 0.2 eV, which weakens any anomaly that comes from the Fermi surface.", "Wavevectors q are in the reciprocal axes of the conventional cell.", "The remaining notes are on the crystal's structure and ground state.", "r²SCAN puts the magnetic metals Cr, Fe and Co too low in energy beside many of their compounds, so one that has been made can seem unstable, most of all where that element is among its competing phases."], "structure": {"cell": {"a": 10.793, "b": 5.6, "c": 5.607}, "sites": [["Co", "8d", 0.117, 0, 0], ["Ge", "8e", 0.25, 0.2481, 0.25], ["Ge", "8f", 0, 0.1585, 0.3415]], "relaxed_in": "r²SCAN", "starting_structure": "a calculated one from the Materials Project"}, "values": {"conductivity_W_per_m_K": 3.1, "conductivity_by_axis_W_per_m_K": {"a": 2.5, "b": 3.5, "c": 3.5}, "isotopically_pure_conductivity_W_per_m_K": 3.2, "conductivity_in_100_nm_grains_W_per_m_K": 2.6, "lattice_thermal_diffusivity_mm2_per_s": 1.1, "isochoric_heat_capacity_MJ_per_m3_K": 2.88, "heat_carriers": {"median_free_path_nm": 12, "median_speed_km_per_s": 2.9, "median_lifetime_ps": 3.4, "percent_of_heat_capacity_that_carries_half_the_heat": 0.98}, "frequency_below_which_heat_is_carried_cm-1": {"50%": 73, "90%": 175}, "percent_of_heat_by_frequency_cm-1": {"0 to 40": 27, "40 to 60": 15, "60 to 80": 13, "80 to 100": 13, "100 to 120": 8, "120 to 140": 6, "140 to 160": 4, "160 to 180": 5, "180 to 200": 4, "over 200": 5}, "percent_of_heat_by_branch": {"1": 18, "2": 24, "3": 28, "4": 3, "5": 2, "6": 1, "7 to 36": 24}, "modes_that_carry_the_most_heat": [{"branch": 3, "at": "q = (1/5, 0, 0)", "equivalent_wavevectors": 2, "frequency_cm-1": 33, "speed_km_per_s": 5.3, "lifetime_ps": 30, "percent_of_heat": 3.2}, {"branch": 3, "at": "q = (0, 1/9, 0)", "equivalent_wavevectors": 2, "frequency_cm-1": 37, "speed_km_per_s": 5.6, "lifetime_ps": 23, "percent_of_heat": 3.0}, {"branch": 3, "at": "q = (0, 0, 1/9)", "equivalent_wavevectors": 2, "frequency_cm-1": 37, "speed_km_per_s": 5.5, "lifetime_ps": 22, "percent_of_heat": 2.8}, {"branch": 3, "at": "q = (0, 1/9, 1/9)", "equivalent_wavevectors": 4, "frequency_cm-1": 52, "speed_km_per_s": 5.5, "lifetime_ps": 9.4, "percent_of_heat": 2.0}, {"branch": 3, "at": "q = (1/5, 1/9, 1/9)", "equivalent_wavevectors": 8, "frequency_cm-1": 61, "speed_km_per_s": 5.3, "lifetime_ps": 4.9, "percent_of_heat": 1.7}, {"branch": 2, "at": "q = (1/5, 1/9, 0)", "equivalent_wavevectors": 4, "frequency_cm-1": 28, "speed_km_per_s": 3.0, "lifetime_ps": 26, "percent_of_heat": 1.7}, {"branch": 2, "at": "q = (0, 1/9, 1/9)", "equivalent_wavevectors": 4, "frequency_cm-1": 29, "speed_km_per_s": 3.1, "lifetime_ps": 23, "percent_of_heat": 1.6}, {"branch": 1, "at": "q = (1/5, 1/9, 1/9)", "equivalent_wavevectors": 8, "frequency_cm-1": 34, "speed_km_per_s": 2.9, "lifetime_ps": 15, "percent_of_heat": 1.6}], "heat_capacity_weighted_anharmonic_linewidth_percent_of_frequency": 3.4, "cubic_forces_at_classical_thermal_displacements_percent_of_harmonic": 26, "four_phonon_percent_of_heat_carrying_phonons_scattering": 9, "tunnelling_percent_of_conductivity": 13}, "ground_state": {"method": "r²SCAN", "program": "dft", "energy_above_hull_meV_per_atom": 60, "magnetic_order": "none"}, "notes_on_the_results": {"notes": ["The conductivity would be 11% higher without four-phonon scattering, and unchanged in the relaxation-time approximation.", "Our own correction for the longest sound waves, which phono3py's mesh samples poorly, gives 11% of the conductivity.", "A separate calculation of its harmonic spectrum, by frozen waves, found no imaginary mode at its own wavevectors."]}, "run_times": {"this_property": ["Drawing of randomly displaced supercells: 1 s on 4 vCPUs (Intel Xeon).", "r²SCAN single point, 122 runs: from 19 s (36 atoms, 36 k-points) to 1.9 min (60 atoms, 30 k-points) on 16 vCPUs, summing to 84 min.", "phono3py and FourPhonon, phonon Boltzmann transport with three-phonon scattering and randomly sampled four-phonon processes, after a fit of force constants to given forces (12 atoms, 810 three-phonon q-points): 3.6 min on 16 vCPUs (AMD EPYC).", "Together these used 23 vCPU-hours."]}}